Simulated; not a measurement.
{"formula": "TlNpSn2Cl8", "space_group": "P-1", "property": "Mössbauer parameters", "of": {"nucleus": "119Sn"}, "method": {"name": "r²SCAN", "program": "dft", "known_error": "In our tests its isomer shifts missed 27 measured ones by 0.12 mm/s on average, and its splittings were typically a quarter off, and too large for tin(II)."}, "notes": ["The parameters are for atoms at rest. Velocities are for the γ ray of 23.87 keV. They are calculated without the U, on the structure and in the magnetic order that r²SCAN+U gave. The splitting has the sign of eQVzz, for the excited level's tabulated quadrupole moment Q of −132 mb (Stone, IAEA, INDC(NDS)-0833, 2021).", "The hyperfine field rests on the calculated magnetic order, leaves out its orbital and dipolar parts, and isn't given as a value. At Sb in Pd₂MnSb it was 15% too large (Phys. Rev. C 13, OSTI 7362589).", "The isomer shift is against CaSnO₃ or SnO₂, from the density at the nucleus by a straight line that is fitted to the measured shifts of 27 sites. How well it ranks similar crystals hasn't been tested.", "Spin–orbit coupling is left out, which can move the gradients at and beside Tl, Np and Sn. In our tests it moved some heavy elements' by next to nothing, and Bi's in Bi₂Se₃ by over half.", "The gradients are those of the magnetic state, whose order, uneven filling of the orbitals or slight distortion can give a site a gradient or an asymmetry that the structure's symmetry forbids.", "The remaining notes are on the crystal's structure and ground state.", "The ground state's moments on neptunium are the spins alone, without the orbital moments that spin–orbit coupling brings. The real moments on neptunium, and their order, may be quite different, or they may vanish.", "With spin–orbit coupling a gap in r²SCAN+U is usually too narrow, so it needn't be nearer the real one than the gap without.", "r²SCAN+U can choose the wrong magnetic order, or give one to a crystal that really has none."], "caution": "The crystal's structure or ground state is in some doubt; see the notes after the results.", "values": {"sites": {"Sn": {"isomer_shift_mm_per_s": 3.96, "quadrupole_splitting_mm_per_s": 1.23, "Vzz_1e21_V_per_m2": -14.7, "asymmetry": 0.19, "Vzz_axis": "at 18° to its shortest bond (to Cl)", "contact_hyperfine_field_T": null}}}, "structure": {"cell": {"a": 6.305, "b": 6.744, "c": 9.25, "alpha": 85.27, "beta": 87.44, "gamma": 89.52}, "sites": [["Tl", "1a", 0, 0, 0], ["Np", "1b", 0, 0, 0.5], ["Sn", "2i", 0.5124, 0.4994, 0.2454], ["Cl", "2i", 0.227, 0.8268, 0.2834], ["Cl", "2i", 0.2596, 0.3346, 0.4613], ["Cl", "2i", 0.2667, 0.8683, 0.7177], ["Cl", "2i", 0.2635, 0.378, 0.0667]], "relaxed_in": "r²SCAN+U (U = 1 eV on Np)", "starting_structure": "a calculated one from the Alexandria database"}, "ground_state": {"method": "r²SCAN+U", "program": "dft", "energy_above_hull_meV_per_atom": 59, "magnetic_order": "ferromagnetic", "kind_of_order_is_decided_in_this_method": false}, "notes_on_the_results": {"notes": ["At Sn the calculation gives a contact hyperfine field of −1.7 T, counted as positive along the crystal's net spin moment.", "By Löwdin's projections, Sn's valence shell holds 1.90 s and 1.34 p electrons, of which the p orbital along the axis of Vzz holds 0.52 electrons, and the two across it 0.41 each on average. These counts move charge from anions to cations, so they compare only between sites with like neighbours, and to about 0.03 electron. In our tests an imbalance of under 0.2 electron followed the gradient poorly. In a few test crystals an s electron was worth about +3.6 mm/s of shift, and a p electron −0.4.", "The remaining notes are on the crystal's structure and ground state.", "The magnetic order is undecided, since the lowest states are too close to rank with confidence.", "The electrons with a U may settle in several states, and this is the lowest that a search found in this cell."]}, "run_times": {"this_property": ["r²SCAN single point (12 atoms, 24 k-points, spin-polarised): 3.3 min on 4 vCPUs (Intel Xeon).", "r²SCAN single point, 2 runs (12 atoms, 96 k-points, spin-polarised): 3.9 to 4.0 min each on 16 vCPUs (Intel Xeon).", "r²SCAN single point with electric field gradients (12 atoms, 96 k-points, spin-polarised): 3.8 min on 16 vCPUs (Intel Xeon).", "Together these used 3.3 vCPU-hours."]}}